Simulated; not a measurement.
{"material": "TiSi on AlN(10-10)", "family": "contacts to nitride semiconductors", "design": {"semiconductor": "AlN", "face": "(10-10)", "contact": "TiSi"}, "name": "TiSi on AlN(10-10)", "semiconductor": "AlN", "semiconductor_face": "(10-10)", "contact": "TiSi", "contact_structure": "FeB type", "contact_space_group": "Pnma", "spin": "none, so any magnetic order is left out", "terminating_element": null, "segregated_element": null, "method": "Periodic cells of alternating semiconductor and contact, each with two interfaces and its own orientation of the contact, which takes the strain. The learned potential PET-MAD chose each cell's endings and arrangement. Our DFT code then relaxed all but the semiconductor's middle in r²SCAN (PAW, 480 eV). A barrier joins r²SCAN's Fermi level to the bulk's HSE06 band edges through the electrostatic potential in that middle, with spin–orbit coupling in the valence edge. It and the interface energy are means of the cell's two interfaces. The interface energy is against the bulk semiconductor and the strained contact, whose strain energy is the learned potential's, at the chemical potentials given, which are in the middle of any range that is left free, and against the pure element for any added atoms. That with no reservoir has each cell at the potentials that favour it least, of those that the two crystals allow. A relaxation has settled once its forces are under 0.12 eV/Å and the next step promises under 0.03 eV, or once they are under 0.35 eV/Å and two steps have gained under 0.03 eV.", "check_against_measurements": {"summary": "This method failed its comparison with measurements on such contacts. Against published electron barriers of 13 contacts on GaN and AlN, it was 1.16 eV off (root mean square), though studies of n-type and p-type layers differ by more than that among themselves. Within one study, the difference between two contacts was 1.00 eV off, which is worse than the 0.42 eV of predicting none. AlGaN₂, BN, most compounds and interface energies are unchecked. That comparison came before the search was made to favour stoichiometric faces, and a rerun of most of its cases was still worse than predicting none. The calculated gaps of GaN and AlN are 3.15 and 5.61 eV, against a measured 3.43 (Liu et al., MRS Proceedings) and 6.02 (Physical Review B 82, 075208, 2010). So these values are this method's, and aren't known to be a real contact's.", "properties": {}}, "notes": ["with one cell, the barrier is that of the arrangement found, and another search could give a different one", "every interface is clean and at 0 K; the search lets the outer 3 to 4 Å of each crystal mix, which for a reactive metal can take up most or all of the contact, as that may be only 11 Å thick", "the search is short and can miss the lowest arrangement, and the barriers have no image lowering or band bending", "the k-mesh is shifted to leave out the zone's centre, so states at a band's very edge aren't sampled; a negative barrier means that the Fermi level lies in the band, and its size is rough", "VASP supplied the band edges' small steps from the k-mesh to the true extrema, and the spin–orbit shift", "in choosing the cells, any more or less N than a stoichiometric face has was priced at whichever end of the semiconductor's range of chemical potentials favours it least"], "electron_barrier_eV": 2.54, "hole_barrier_eV": 3.07, "hse06_band_gap_eV": 5.61, "interface_energy_J_per_m2": 1.96, "interface_energy_with_no_reservoir_J_per_m2": 1.96, "values_are": "means over the cells", "cells_without_a_result": 0, "barrier_standard_error_eV": 0.27, "barrier_standard_error_is": "from the 0.27 eV by which such a contact's cells usually scatter", "chemical_potentials_against_the_elements_eV": {"Al": -1.63, "N": -1.63, "Ti": -0.8, "Si": -0.8}, "cells": [{"contact_face": "(010)", "contact_strains_percent": [-0.3, -4.5], "area_angstrom2": 30.9, "formula": "Al36N36Si14Ti14", "electron_barrier_eV": 2.54, "hole_barrier_eV": 3.07, "interface_energy_J_per_m2": 1.96, "k_mesh": [6, 4, 1], "largest_force_eV_per_angstrom": 0.083, "relaxation_settled": true, "thickest_mixed_layer_angstrom": 0.0, "contact_atoms": 28, "contact_atoms_over_3.6_angstrom_from_the_semiconductors": 20, "structure_from_the_learned_potential": {"lattice_angstrom": [[0.0, 4.974, 0.0], [-6.212, 0.0, 0.0], [-1.549, 2.485, 38.006]], "species": ["Ti", "Ti", "Si", "Si", "Si", "Si", "Ti", "Ti", "N", "N", "Al", "Al", "Al", "Al", "N", "N", "N", "N", "Al", "Al", "N", "N", "Al", "Al", "Al", "N", "Al", "N", "Al", "N", "Al", "N", "Al", "N", "Al", "N", "Al", "N", "Al", "N", "Al", "N", "Al", "N", "Al", "N", "Al", "N", "Al", "N", "Al", "N", "Al", "N", "Al", "N", "Al", "N", "Al", "N", "Al", "N", "Al", "N", "Al", "Al", "N", "N", "Al", "Al", "N", "N", "N", "N", "Al", "Al", "Al", "Al", "N", "N", "Ti", "Ti", "Si", "Si", "Si", "Si", "Ti", "Ti", "Ti", "Ti", "Si", "Si", "Ti", "Si", "Ti", "Si", "Ti", "Ti", "Si", "Si"], "cartesian_positions_angstrom": [[-0.845, 1.086, -15.361], [-3.969, 4.794, -15.329], [-4.743, 2.355, -15.257], [-1.674, 3.501, -15.256], [-2.108, 0.053, -13.471], [-5.274, 0.883, -13.406], [-6.15, 3.389, -13.323], [-3.071, 2.491, -13.257], [-3.126, 3.045, -11.273], [-0.022, 3.126, -11.258], [-3.099, 4.952, -11.174], [-6.206, 5.013, -11.13], [-4.678, 2.493, -10.355], [-1.56, 2.503, -10.343], [-1.553, 0.609, -10.285], [-4.636, 0.597, -10.284], [-4.664, 3.076, -8.555], [-1.557, 3.084, -8.551], [-1.553, 4.978, -8.48], [-4.653, 4.972, -8.479], [-6.209, 0.597, -7.619], [-3.105, 0.596, -7.612], [-3.109, 2.493, -7.63], [-0.002, 2.495, -7.628], [0.0, 0.013, -5.814], [-0.0, 3.088, -5.843], [-3.105, 0.011, -5.811], [-3.107, 3.086, -5.843], [-1.553, 2.501, -4.931], [-1.553, 0.602, -4.931], [-4.659, 2.501, -4.931], [-4.659, 0.602, -4.931], [-4.659, 0.014, -3.138], [-4.659, 3.089, -3.138], [-1.553, 0.014, -3.138], [-1.553, 3.089, -3.138], [0.0, 2.501, -2.242], [0.0, 0.602, -2.242], [-3.106, 2.501, -2.242], [-3.106, 0.602, -2.242], [-3.106, 0.014, -0.448], [-3.106, 3.089, -0.448], [0.0, 0.014, -0.448], [0.0, 3.089, -0.448], [-4.659, 2.501, 0.448], [-4.659, 0.602, 0.448], [-1.553, 2.501, 0.448], [-1.553, 0.602, 0.448], [-1.553, 0.014, 2.242], [-1.553, 3.089, 2.242], [-4.659, 0.014, 2.242], [-4.659, 3.089, 2.242], [-3.106, 2.501, 3.138], [-3.106, 0.602, 3.138], [0.0, 2.501, 3.138], [0.0, 0.602, 3.138], [0.0, 0.014, 4.931], [0.0, 3.089, 4.931], [-3.106, 0.014, 4.931], [-3.106, 3.089, 4.931], [-1.552, 2.501, 5.814], [-1.554, 0.602, 5.842], [-4.658, 2.499, 5.812], [-4.66, 0.601, 5.843], [-1.554, 4.984, 7.628], [-4.661, 4.983, 7.629], [-4.655, 3.086, 7.612], [-1.548, 3.086, 7.619], [-6.204, 2.488, 8.478], [-3.104, 2.495, 8.48], [-3.109, 0.6, 8.552], [-0.004, 0.594, 8.554], [-6.186, 3.088, 10.283], [-3.103, 3.099, 10.284], [-3.111, 4.994, 10.344], [-0.017, 4.984, 10.354], [-1.545, 2.53, 11.127], [-4.649, 2.473, 11.176], [-1.573, 0.642, 11.26], [-4.678, 0.564, 11.273], [-4.626, 4.984, 13.257], [-1.49, 0.906, 13.322], [-0.62, 3.371, 13.406], [-3.66, 2.547, 13.472], [-3.227, 1.013, 15.255], [-0.083, 4.842, 15.257], [-5.522, 2.307, 15.325], [-2.396, 3.572, 15.364], [-4.554, 4.829, 17.16], [-1.449, 1.042, 17.132], [-3.76, 2.392, 17.156], [-0.639, 3.477, 17.162], [-5.505, 2.336, 19.002], [-0.099, 4.89, 19.002], [-2.4, 3.534, 19.002], [-3.185, 0.993, 19.003], [-4.552, 4.828, 20.843], [-1.447, 1.04, 20.872], [-3.757, 2.392, 20.85], [-0.639, 3.476, 20.845]]}, "structure_relaxed_in_r2scan": {"lattice_angstrom": [[0.0, 4.974, 0.0], [-6.212, 0.0, 0.0], [-1.529, 2.472, 38.004]], "species": ["Ti", "Ti", "Si", "Si", "Si", "Si", "Ti", "Ti", "N", "N", "Al", "Al", "Al", "Al", "N", "N", "N", "N", "Al", "Al", "N", "N", "Al", "Al", "Al", "N", "Al", "N", "Al", "N", "Al", "N", "Al", "N", "Al", "N", "Al", "N", "Al", "N", "Al", "N", "Al", "N", "Al", "N", "Al", "N", "Al", "N", "Al", "N", "Al", "N", "Al", "N", "Al", "N", "Al", "N", "Al", "N", "Al", "N", "Al", "Al", "N", "N", "Al", "Al", "N", "N", "N", "N", "Al", "Al", "Al", "Al", "N", "N", "Ti", "Ti", "Si", "Si", "Si", "Si", "Ti", "Ti", "Ti", "Ti", "Si", "Si", "Ti", "Si", "Ti", "Si", "Ti", "Ti", "Si", "Si"], "cartesian_positions_angstrom": [[-0.911, 1.126, -15.369], [-4.035, 4.83, -15.337], [-4.808, 2.39, -15.265], [-1.73, 3.544, -15.257], [-2.191, 0.109, -13.482], [-5.379, 0.898, -13.43], [-6.198, 3.402, -13.318], [-3.121, 2.536, -13.261], [-3.128, 3.049, -11.256], [-0.021, 3.153, -11.243], [-3.063, 4.954, -11.186], [-6.186, 5.026, -11.141], [-4.678, 2.496, -10.372], [-1.556, 2.512, -10.36], [-1.53, 0.625, -10.273], [-4.613, 0.602, -10.284], [-4.66, 3.082, -8.546], [-1.554, 3.09, -8.539], [-1.542, 4.986, -8.498], [-4.644, 4.978, -8.502], [-6.2, 0.601, -7.614], [-3.097, 0.599, -7.61], [-3.107, 2.498, -7.639], [0.002, 2.501, -7.637], [0.002, 0.013, -5.826], [-0.0, 3.088, -5.834], [-3.105, 0.012, -5.825], [-3.107, 3.087, -5.834], [-1.553, 2.501, -4.931], [-1.553, 0.602, -4.931], [-4.659, 2.501, -4.931], [-4.659, 0.602, -4.931], [-4.659, 0.014, -3.138], [-4.659, 3.089, -3.138], [-1.553, 0.014, -3.138], [-1.553, 3.089, -3.138], [0.0, 2.501, -2.242], [0.0, 0.602, -2.242], [-3.106, 2.501, -2.242], [-3.106, 0.602, -2.242], [-3.106, 0.014, -0.448], [-3.106, 3.089, -0.448], [0.0, 0.014, -0.448], [0.0, 3.089, -0.448], [-4.659, 2.501, 0.448], [-4.659, 0.602, 0.448], [-1.553, 2.501, 0.448], [-1.553, 0.602, 0.448], [-1.553, 0.014, 2.242], [-1.553, 3.089, 2.242], [-4.659, 0.014, 2.242], [-4.659, 3.089, 2.242], [-3.106, 2.501, 3.138], [-3.106, 0.602, 3.138], [0.0, 2.501, 3.138], [0.0, 0.602, 3.138], [0.0, 0.014, 4.931], [0.0, 3.089, 4.931], [-3.106, 0.014, 4.931], [-3.106, 3.089, 4.931], [-1.551, 2.499, 5.826], [-1.553, 0.6, 5.834], [-4.657, 2.498, 5.825], [-4.659, 0.6, 5.834], [-1.549, 4.986, 7.638], [-4.658, 4.983, 7.64], [-4.647, 3.085, 7.609], [-1.538, 3.086, 7.613], [-6.195, 2.49, 8.503], [-3.092, 2.497, 8.498], [-3.105, 0.602, 8.539], [0.001, 0.594, 8.546], [-6.162, 3.086, 10.284], [-3.079, 3.108, 10.274], [-3.105, 4.996, 10.359], [-0.014, 4.979, 10.373], [-1.523, 2.535, 11.142], [-4.612, 2.465, 11.188], [-1.569, 0.662, 11.243], [-4.676, 0.559, 11.257], [-4.658, 5.015, 13.261], [-1.523, 0.907, 13.317], [-0.702, 3.376, 13.43], [-3.725, 2.587, 13.481], [-3.263, 1.047, 15.256], [-0.13, 4.866, 15.264], [-5.568, 2.332, 15.336], [-2.444, 3.601, 15.37], [-4.588, 4.852, 17.138], [-1.485, 1.073, 17.127], [-3.802, 2.423, 17.159], [-0.682, 3.498, 17.163], [-5.552, 2.361, 19.002], [-0.132, 4.924, 19.002], [-2.446, 3.558, 19.002], [-3.233, 1.002, 19.002], [-4.586, 4.85, 20.865], [-1.482, 1.071, 20.877], [-3.8, 2.421, 20.845], [-0.68, 3.497, 20.84]]}}], "run_times": ["structure search with the learned potential PET-MAD (100 atoms): 571 s on 16 vCPUs (Intel Xeon).", "r²SCAN relaxation in our DFT code (100 atoms): 132 s on 16 vCPUs (AMD EPYC).", "r²SCAN single point in our DFT code (100 atoms): 235 s on 16 vCPUs (Intel Xeon)."]}